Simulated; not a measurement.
{"series": "A free film of monoclinic (P2₁/c) HfO2 with (-111) faces, 5 layers of cations thick, at its crystal's own lattice, with n × (HCl taken up) on each face of the cell", "what_changes": "the number n", "about": "These values are gathered from the members' own records, and the series may have further members that aren't given here. A pair of members is compared in the methods that have both. The methods disagree on it if two put it in opposite orders, each by more than any stated margin, and it's otherwise too close to tell if one is within that margin. Signs are counted likewise. A percentage is null where the mean size is within the margin. Agreement between methods doesn't show that they're right.", "quantities": [{"quantity": "the mean surface energy of its two faces, against free HCl at 0 K, in J/m²", "methods_and_checks": ["Single points, in VASP unless another code is named, on r²SCAN+rVV10 structures that the learned potential PET-MAD searched, at 0 K with static nuclei. One-shot HSE06 is HSE06's energy and levels on r²SCAN+rVV10's orbitals, without self-consistency. It hasn't been checked against measurements. A search with twice the effort, from another seed, found a lower form, by over 0.02 J/m², in 3 of 34 films with an ending or moved ions that keep their phase. The largest gain was 0.09 J/m², or 8% of their mean surface energy. The records give the forms so found, but a film with no such start may have missed as much."], "members": [{"member": "n = 1", "r²SCAN+rVV10": 0.682, "r²SCAN": 0.525, "PBEsol": 0.479, "LDA": 0.561, "one-shot HSE06": 0.46}, {"member": "n = 3", "r²SCAN+rVV10": -0.186, "r²SCAN": -0.201, "PBEsol": -0.281, "LDA": -0.507, "one-shot HSE06": -0.176}], "agreement": {"margin": 0.02, "all methods": {"on_each_member's_sign": {"agree": 2, "disagree": 0}, "on_each_pair's_order": {"agree": 1, "disagree": 0}}, "r²SCAN against r²SCAN+rVV10": {"on_each_member's_sign": {"agree": 2, "disagree": 0}, "on_each_pair's_order": {"agree": 1, "disagree": 0}, "mean_difference": -0.086, "mean_absolute_difference_as_percent_of_the_mean_size": 19.8, "mean_absolute_difference_in_changes_between_members_as_percent_of_their_mean_size": 16.4}, "PBEsol against r²SCAN+rVV10": {"on_each_member's_sign": {"agree": 2, "disagree": 0}, "on_each_pair's_order": {"agree": 1, "disagree": 0}, "mean_difference": -0.149, "mean_absolute_difference_as_percent_of_the_mean_size": 34.3, "mean_absolute_difference_in_changes_between_members_as_percent_of_their_mean_size": 12.4}, "LDA against r²SCAN+rVV10": {"on_each_member's_sign": {"agree": 2, "disagree": 0}, "on_each_pair's_order": {"agree": 1, "disagree": 0}, "mean_difference": -0.221, "mean_absolute_difference_as_percent_of_the_mean_size": 50.9, "mean_absolute_difference_in_changes_between_members_as_percent_of_their_mean_size": 23.0}, "one-shot HSE06 against r²SCAN+rVV10": {"on_each_member's_sign": {"agree": 2, "disagree": 0}, "on_each_pair's_order": {"agree": 1, "disagree": 0}, "mean_difference": -0.106, "mean_absolute_difference_as_percent_of_the_mean_size": 26.7, "mean_absolute_difference_in_changes_between_members_as_percent_of_their_mean_size": 26.7}}}, {"quantity": "the film's energy over the compound's usual crystal, against free HCl at 0 K, in meV per cation", "methods_and_checks": ["Single points, in VASP unless another code is named, on r²SCAN+rVV10 structures that the learned potential PET-MAD searched, at 0 K with static nuclei. One-shot HSE06 is HSE06's energy and levels on r²SCAN+rVV10's orbitals, without self-consistency. It hasn't been checked against measurements. A search with twice the effort, from another seed, found a lower form, by over 0.02 J/m², in 3 of 34 films with an ending or moved ions that keep their phase. The largest gain was 0.09 J/m², or 8% of their mean surface energy. The records give the forms so found, but a film with no such start may have missed as much."], "members": [{"member": "n = 1", "r²SCAN+rVV10": 185.5, "r²SCAN": 142.8, "PBEsol": 130.3, "LDA": 152.4, "one-shot HSE06": 125.0}, {"member": "n = 3", "r²SCAN+rVV10": -50.6, "r²SCAN": -54.6, "PBEsol": -76.5, "LDA": -137.8, "one-shot HSE06": -47.8}], "agreement": {"margin": 3.0, "all methods": {"on_each_member's_sign": {"agree": 2, "disagree": 0}, "on_each_pair's_order": {"agree": 1, "disagree": 0}}, "r²SCAN against r²SCAN+rVV10": {"on_each_member's_sign": {"agree": 2, "disagree": 0}, "on_each_pair's_order": {"agree": 1, "disagree": 0}, "mean_difference": -23.3, "mean_absolute_difference_as_percent_of_the_mean_size": 19.8, "mean_absolute_difference_in_changes_between_members_as_percent_of_their_mean_size": 16.4}, "PBEsol against r²SCAN+rVV10": {"on_each_member's_sign": {"agree": 2, "disagree": 0}, "on_each_pair's_order": {"agree": 1, "disagree": 0}, "mean_difference": -40.5, "mean_absolute_difference_as_percent_of_the_mean_size": 34.3, "mean_absolute_difference_in_changes_between_members_as_percent_of_their_mean_size": 12.4}, "LDA against r²SCAN+rVV10": {"on_each_member's_sign": {"agree": 2, "disagree": 0}, "on_each_pair's_order": {"agree": 1, "disagree": 0}, "mean_difference": -60.2, "mean_absolute_difference_as_percent_of_the_mean_size": 51.0, "mean_absolute_difference_in_changes_between_members_as_percent_of_their_mean_size": 22.9}, "one-shot HSE06 against r²SCAN+rVV10": {"on_each_member's_sign": {"agree": 2, "disagree": 0}, "on_each_pair's_order": {"agree": 1, "disagree": 0}, "mean_difference": -28.8, "mean_absolute_difference_as_percent_of_the_mean_size": 26.8, "mean_absolute_difference_in_changes_between_members_as_percent_of_their_mean_size": 26.8}}}, {"quantity": "the film's gap, in eV", "methods_and_checks": ["Single points, in VASP unless another code is named, on r²SCAN+rVV10 structures that the learned potential PET-MAD searched, at 0 K with static nuclei. One-shot HSE06 is HSE06's energy and levels on r²SCAN+rVV10's orbitals, without self-consistency. The crystals' ionisation energies in HSE06, one-shot or self-consistent, against 9 from photoemission on oxides and GaN: 7% off on average (our mark is 10%), and 3 are too large in size; the changes between them are 71% off (mark 50%), and 24 of 27 go the right way. This missed our marks. A search with twice the effort, from another seed, found a lower form, by over 0.02 J/m², in 3 of 34 films with an ending or moved ions that keep their phase. The largest gain was 0.09 J/m², or 8% of their mean surface energy. The records give the forms so found, but a film with no such start may have missed as much. With hydrogen on the faces, the levels depend on which of several nearly tied arrangements is lowest. In 33 of our first 94 watered films with several forms, those within 0.1 eV of each other differed by over 0.5 eV in the vacuum's step, and by up to 1.9 eV, or 30% of an ionisation energy. One-shot gaps are wider than self-consistent ones by 10% in TiO2, 32% in CeO2, and within 5% of them in our other compounds that had both."], "members": [{"member": "n = 1", "r²SCAN+rVV10": 4.5, "one-shot HSE06": 5.66}, {"member": "n = 3", "r²SCAN+rVV10": 3.95, "one-shot HSE06": 5.08}], "agreement": {"margin": 0.05, "one-shot HSE06 against r²SCAN+rVV10": {"on_each_member's_sign": {"agree": 2, "disagree": 0}, "on_each_pair's_order": {"agree": 1, "disagree": 0}, "mean_difference": 1.15, "mean_absolute_difference_as_percent_of_the_mean_size": 27.1, "mean_absolute_difference_in_changes_between_members_as_percent_of_their_mean_size": 5.5}}}, {"quantity": "the crystal's ionisation energy through the film's faces, as their mean, in eV", "methods_and_checks": ["Single points, in VASP unless another code is named, on r²SCAN+rVV10 structures that the learned potential PET-MAD searched, at 0 K with static nuclei. One-shot HSE06 is HSE06's energy and levels on r²SCAN+rVV10's orbitals, without self-consistency. The crystals' ionisation energies in HSE06, one-shot or self-consistent, against 9 from photoemission on oxides and GaN: 7% off on average (our mark is 10%), and 3 are too large in size; the changes between them are 71% off (mark 50%), and 24 of 27 go the right way. This missed our marks. A search with twice the effort, from another seed, found a lower form, by over 0.02 J/m², in 3 of 34 films with an ending or moved ions that keep their phase. The largest gain was 0.09 J/m², or 8% of their mean surface energy. The records give the forms so found, but a film with no such start may have missed as much. With hydrogen on the faces, the levels depend on which of several nearly tied arrangements is lowest. In 33 of our first 94 watered films with several forms, those within 0.1 eV of each other differed by over 0.5 eV in the vacuum's step, and by up to 1.9 eV, or 30% of an ionisation energy. One-shot gaps are wider than self-consistent ones by 10% in TiO2, 32% in CeO2, and within 5% of them in our other compounds that had both."], "members": [{"member": "n = 1", "r²SCAN+rVV10": 7.39, "one-shot HSE06": 8.13}, {"member": "n = 3", "r²SCAN+rVV10": 8.71, "one-shot HSE06": 9.44}], "agreement": {"margin": 0.05, "one-shot HSE06 against r²SCAN+rVV10": {"on_each_member's_sign": {"agree": 2, "disagree": 0}, "on_each_pair's_order": {"agree": 1, "disagree": 0}, "mean_difference": 0.735, "mean_absolute_difference_as_percent_of_the_mean_size": 9.1, "mean_absolute_difference_in_changes_between_members_as_percent_of_their_mean_size": 0.8}}}, {"quantity": "the energy of the change from the bare film, against free HCl at 0 K, in eV for each (HCl taken up)", "methods_and_checks": ["Single points, in VASP unless another code is named, on r²SCAN+rVV10 structures that the learned potential PET-MAD searched, at 0 K with static nuclei. One-shot HSE06 is HSE06's energy and levels on r²SCAN+rVV10's orbitals, without self-consistency. It hasn't been checked against measurements. A search with twice the effort, from another seed, found a lower form, by over 0.02 J/m², in 3 of 34 films with an ending or moved ions that keep their phase. The largest gain was 0.09 J/m², or 8% of their mean surface energy. The records give the forms so found, but a film with no such start may have missed as much."], "members": [{"member": "n = 1", "r²SCAN+rVV10": -2.236, "r²SCAN": -2.005, "PBEsol": -1.901, "LDA": -2.273, "one-shot HSE06": -1.823}, {"member": "n = 3", "r²SCAN+rVV10": -1.532, "r²SCAN": -1.326, "PBEsol": -1.323, "LDA": -1.725, "one-shot HSE06": -1.183}], "agreement": {"margin": 0.03, "all methods": {"on_each_member's_sign": {"agree": 2, "disagree": 0}, "on_each_pair's_order": {"agree": 1, "disagree": 0}}, "r²SCAN against r²SCAN+rVV10": {"on_each_member's_sign": {"agree": 2, "disagree": 0}, "on_each_pair's_order": {"agree": 1, "disagree": 0}, "mean_difference": 0.219, "mean_absolute_difference_as_percent_of_the_mean_size": 11.6, "mean_absolute_difference_in_changes_between_members_as_percent_of_their_mean_size": 3.6}, "PBEsol against r²SCAN+rVV10": {"on_each_member's_sign": {"agree": 2, "disagree": 0}, "on_each_pair's_order": {"agree": 1, "disagree": 0}, "mean_difference": 0.272, "mean_absolute_difference_as_percent_of_the_mean_size": 14.4, "mean_absolute_difference_in_changes_between_members_as_percent_of_their_mean_size": 17.9}, "LDA against r²SCAN+rVV10": {"on_each_member's_sign": {"agree": 2, "disagree": 0}, "on_each_pair's_order": {"agree": 1, "disagree": 0}, "mean_difference": -0.115, "mean_absolute_difference_as_percent_of_the_mean_size": 6.1, "mean_absolute_difference_in_changes_between_members_as_percent_of_their_mean_size": 22.2}, "one-shot HSE06 against r²SCAN+rVV10": {"on_each_member's_sign": {"agree": 2, "disagree": 0}, "on_each_pair's_order": {"agree": 1, "disagree": 0}, "mean_difference": 0.381, "mean_absolute_difference_as_percent_of_the_mean_size": 20.2, "mean_absolute_difference_in_changes_between_members_as_percent_of_their_mean_size": 9.1}}}, {"quantity": "the mean surface stress, in N/m", "methods_and_checks": ["Single points, in VASP unless another code is named, on r²SCAN+rVV10 structures that the learned potential PET-MAD searched, at 0 K with static nuclei. One-shot HSE06 is HSE06's energy and levels on r²SCAN+rVV10's orbitals, without self-consistency. It hasn't been checked against measurements. A search with twice the effort, from another seed, found a lower form, by over 0.02 J/m², in 3 of 34 films with an ending or moved ions that keep their phase. The largest gain was 0.09 J/m², or 8% of their mean surface energy. The records give the forms so found, but a film with no such start may have missed as much."], "members": [{"member": "n = 1", "r²SCAN+rVV10": 2.55}, {"member": "n = 3", "r²SCAN+rVV10": -2.92}]}]}